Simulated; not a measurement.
{"formula": "GeSe", "space_group": "Pnma", "property": "point defect", "of": {"defect": "N on Se's site"}, "method": {"name": "r²SCAN+rVV10 supercell at one k-point, searched from several starting structures in PBEsol, corrected for its size, and set against HSE06's band edges, with the energies of the states that are stable or nearly so from a larger supercell of 96 atoms", "program": "VASP 6.6.1, with our DFT code for the band edges and the permittivity, and pydefect 0.10.1 for the correction", "known_error": "Twenty-four acceptors' levels were 0.26 eV from measured ones on average, and mostly too deep; formation energies were 0.5 eV off for Schottky and Frenkel pairs, nearly all in halides, and a like calculation of neutral oxygen vacancies was 0.8 eV off; those tests had no larger supercell, with which 21 acceptors' error fell from 0.22 to 0.16 eV."}, "notes": ["Charges from +1 to −1 were calculated, in a supercell of 48 atoms whose images lie 9.9 Å apart. There, at one mean-value k-point, away from Γ, VASP relaxed 15 defect structures with PBEsol, and then, with r²SCAN+rVV10, the best at each charge that the defect held. A relaxation stops, often at its first step in the second functional, once it is predicted to gain under 4 meV more in the first or 8 meV in the second, and that gain is counted. One that runs out of steps may have up to 50 meV left. The size correction (after Kumagai and Oba) uses a static permittivity of 17 to 22 by axis.", "N₂ is taken as no richer than at 1000 K and 1 bar, and all else is at 0 K.", "Only the nearest neighbours are listed, so longer bonds may be left out.", "The remaining notes are on the crystal's structure and ground state.", "A real form can lie above another if it is made at high pressure or temperature. DFT can also misrank two forms, as r²SCAN puts rutile above anatase, and hcp Co above bcc."], "caution": "Some of these results are doubtful; see the notes after them.", "structure": {"cell": {"a": 10.957, "b": 3.798, "c": 4.547}, "sites": [["Ge", "4c", 0.1242, 0.25, 0.1164], ["Se", "4c", 0.3518, 0.25, 0.9896]], "relaxed_in": "r²SCAN+rVV10", "starting_structure": "a measured one from the Crystallography Open Database"}, "values": {"host_band_gap_eV": 1.36, "stable_charges": null, "transition_levels": [{"charges": "0/-1", "above_valence_band_eV": null, "below_conduction_band_eV": null}], "formation_energy_with_fermi_level_at_valence_band_top_eV": {"0": null, "-1": 2.61}, "formation_energy_with_fermi_level_in_mid_gap_eV": 1.94, "growth_for_these_energies": {"favours_the_defect": "most", "chemical_potentials_from_elements_at_0_K_eV": {"N": -1.03, "Se": -0.45}, "in_equilibrium_with": ["the phases into which the crystal would decompose, in its place", "elemental Ge", "N₂ gas at 1000 K and 1 bar"]}, "unpaired_electrons": {"0": 1, "-1": 0}}, "ground_state": {"method": "r²SCAN+rVV10", "program": "our DFT code", "energy_above_hull_meV_per_atom": 29, "magnetic_order": "none"}, "notes_on_the_results": {"notes": ["Aligned by the mean electrostatic potential, HSE06's valence-band top lies 0.13 eV below r²SCAN+rVV10's, and its conduction-band bottom 0.20 eV above r²SCAN+rVV10's, whose gap is 1.02 eV with the supercell's settings. Unless it is said below, a deep level stays put while those edges move, so its depth changes by that edge's shift.", "With r²SCAN+rVV10, VASP also relaxed the states that are stable or nearly so in a larger supercell, of 96 atoms whose images lie 14.2 Å apart, and corrected them likewise. That changed their energies by +0.09 eV at 0 with the hole trapped and +0.10 eV at −1. The results include those changes, while the structures, the relaxation that follows a capture and the energy of any state that wasn't run there are the first cell's. Counting from the valence-band top, the first cell alone gave (0/−1) at 0.18 eV. Not all of that is settled. A still larger cell might move the formation energy by up to as much again, either way.", "Not every state passed its checks in the larger supercell: at a charge of +1, a carrier that was held in the first cell didn't stay localised there; at a charge of 0, a carrier that was held in the first cell didn't stay localised there (in the form without the hole trapped). So that cell gives no settled energy at a charge of +1 or 0. Any figure for those charges is only rough, and takes its change from the nearest states that passed, as +0.10 eV at +1 and +0.10 eV at 0. That leaves the list of stable charges and the level (0/−1) unsettled.", "It isn't known whether the defect can turn positive.", "At a charge of −1, it has 3 Ge at 1.93 Å, where Se had 3 Ge at 2.56 Å, and lies 0.5 Å off the site. At a charge of 0, with one unpaired electron and 40% of the atoms' spin on one Ge, one N and one Se, it has 3 Ge at 1.90 to 1.95 Å, where Se had 3 Ge at 2.56 Å, and lies 0.5 Å off the site.", "These energies put the crystal 13 meV per atom above its competing phases of other formulas, which is within the functional's error, so it is taken as level with them, which narrows the chemical potentials' range or fixes them.", "The following capture's numbers are only for information, and aren't settled, since the energy of one of its two charges isn't. At a charge of 0 the defect can capture an electron from the conduction-band bottom, which frees 1.18 eV. The atoms then move, by 4.9 amu^½ Å in mass-weighted distance, and give 0.26 eV to phonons, so the emission peaks at 0.92 eV. Of that relaxation, 0.06 eV is the correction for the cell's size, mostly for the ions' polarisation beyond it. The motion and its forces are only those within the cell. By the forces that set off that motion, the phonons' mean energy is 28 meV. That makes the band 0.20 eV wide at half its height in the cold, and 0.29 eV at 300 K. The classical barrier to capture and the Huang–Rhys factor are too sensitive to the small forces that were left on the initial structure to be given. Any error in HSE06's gap passes into these energies. Stiff modes rule the phonons' mean energy, so a Huang–Rhys factor made from it would be a lower bound. In our tests in GaN, this method's emission peaks were 0.15 to 0.9 eV too low.", "At a charge of +1 at least one starting structure didn't settle, or rearranged the whole cell, and is left out.", "This method gives each carrier all of its band edge's move from r²SCAN to HSE06, or none of it, though a carrier may really take a part. Carriers that several atoms near the defect share, or that spread widely only in the larger supercell, are given none, which may leave the calculated state too low at a charge of +1 and 0. So the energy at a charge of +1 turns on that, and isn't settled.", "These numbers aren't settled, and are only for information. The charges that came out stable are 0 and −1. With the Fermi level at the valence-band top, the formation energy came out at 2.46 eV at a charge of +1 and 2.44 eV at 0. Counted from the valence-band top, the runs put the level (0/−1) at 0.18 eV.", "The remaining notes are on the crystal's structure and ground state.", "The crystal lies 29 meV per atom above another structure of this formula, one from Alexandria in space group R-3m.", "At its size, the gap in r²SCAN+rVV10 is typically 20 to 40% too narrow, by our tests, and can be under half the real one."]}, "run_times": {"this_property": ["Our DFT code, r²SCAN single point, 2 runs (8 atoms): 8 s (60 k-points) and 13 s (210 k-points) on 4 vCPUs (AMD EPYC).", "Our DFT code, r²SCAN single point with band energies, 3 runs (8 atoms): from 5 s (120 k-points, bands at 4 k-points) to 14 s (60 k-points, bands at 84 k-points) on 4 vCPUs (AMD EPYC), summing to 28 s.", "Our DFT code, HSE06 single point with band energies (8 atoms, 108 k-points, bands at 6 k-points): 1.9 min on 16 vCPUs (AMD EPYC).", "Our DFT code, r²SCAN DFPT Γ-point phonons, permittivity and Born charges with their ground state (8 atoms, 120 k-points, 576-point k-mesh for the density and further k-points of its own for the field's response): 93 s on 16 vCPUs (AMD EPYC).", "pydefect, finite-size charge corrections, 24 runs: 2 to 4 s each on 4 vCPUs, summing to 64 s.", "Its runs, timed or not, include those on the perfect crystal, and any on an element, but not those behind its hull of competing phases."]}}